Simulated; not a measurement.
{"title": "SiH₄(g) → SiH₃* + H*, at neighbouring atoms of two dimers in one row (bare Ge and bare Sn) on Ge(001)-2×1", "sort": "dissociative adsorption", "process": "epitaxy on Ge from the vapour, or its doping, pretreatment or contamination", "equation": "SiH₄(g) → SiH₃* + H*", "surface": "Ge(001)-2×1: rows of dimers, eight to a cell. It is clean. The site is neighbouring atoms of two dimers in one row (Ge and Sn), which are bare. In the equation, * marks a group on the surface.", "molecules": ["silane"], "series": [{"series": "dissociative adsorption, as the site's atoms change (reaction: SiH₄(g) → SiH₃* + H*; crystal: Ge; face: (001)-2×1; cover of the other sites: none; site: neighbouring atoms of two dimers in one row)", "what_changes": "the site's atoms", "here": "at neighbouring atoms of two dimers in one row (bare Ge and bare Sn)"}, {"series": "dissociative adsorption, as the site changes (reaction: SiH₄(g) → SiH₃* + H*; crystal: Ge; face: (001)-2×1; cover of the other sites: none; site's atoms: Ge and Sn)", "what_changes": "the site", "here": "at neighbouring atoms of two dimers in one row (bare Ge and bare Sn)"}, {"series": "dissociative adsorption, as the reaction changes (crystal: Ge; face: (001)-2×1; cover of the other sites: none; at neighbouring atoms of two dimers in one row (bare Ge and bare Sn))", "what_changes": "the reaction", "here": "SiH₄(g) → SiH₃* + H*"}], "method": {"slab": "The slab has 7 atomic layers, and was built at the bulk's r²SCAN+rVV10 lattice constants. Its lowest two layers are held, as is the underside's ending of H. The top's reconstruction and cover were chosen, and weren't tested against others. For this record DFT relaxed all but the 64 held atoms of the slab's 144 (SnGe₁₁₁H₃₂), in a periodic cell of 16.00 by 16.00 Å at 90° (2.56 nm²) that is 25 Å high.", "dft": "Plane-wave PAW DFT in our DFT code, with a cutoff of 510 eV (around which the plane waves fade out), the single k-point (0.25, 0.25), Gaussian smearing of 0.02 eV and a dipole correction. Each gas is one molecule in a box, at the same cutoff. Structures were converged on r²SCAN+rVV10's own forces, to 0.03 eV/Å unless a doubt says otherwise, by our optimiser, in which a learned potential only chooses the next point. Each energy is then a single point with a search for lower electronic states, magnetic ones included. The values in HSE06-D3(BJ), rev-vdW-DF2 and RPBE are such single points on r²SCAN+rVV10's structures, and not those methods' own minima or saddles. RPBE has no dispersion term, so can put a state that dispersion binds, as it does a large adsorbed molecule, far too high.", "search": "Paths were searched with the potential PET-MAD (PET-MAD-S 1.6, learned from r²SCAN without spin), with D3(BJ) added. From 2 choices of reacting atoms it relaxed 112 poses with the bonds half made, tried to climb from 20 of them to saddles, and drove the bonds from 10 other starts, and found 16 paths, repeats included. The choices were of these sorts: SiH₃ goes to the Ge atom and H to the Sn atom; SiH₃ goes to the Sn atom and H to the Ge atom. 3 of the lowest paths were then tried in DFT. The record gives one that runs downhill from the gas if there is one, and otherwise the lowest, preferring those without side reactions. Each saddle has a negative curvature in DFT, and was followed down on both sides. A lower path, or another reaction altogether, may exist. Any barrier between the gas and the path's start wasn't searched for in DFT.", "zero_point_terms": "They are harmonic, from the vibrations of 12 atoms at and around the reacting bonds, with all the others held. Each is for r²SCAN+rVV10's own states, and needn't suit a method whose value is between others.", "warnings": "The optimiser's points go through the program's interface for dynamics, which can warn of a trajectory's energy whenever the search jumps to an unrelated structure. A real change of electronic state at a given structure shows against its single point, and is then listed as a doubt."}, "known_errors": ["This sort of step missed our check against measurements. Against 3 measured activation energies of hydrides' and HCl's sticking on Si(001) and Ge(001), with zero-point terms added and the lowest of our mechanisms for each, r²SCAN+rVV10 was off by 0.33 eV on average (98% of their mean size), and too low in each. On the same structures the error was 0.26 eV (77%) in HSE06-D3(BJ), 0.21 eV (62%) in rev-vdW-DF2, 0.19 eV (57%) in RPBE. An apparent activation energy of sticking is only a rough measure of the saddle's energy from the gas.", "In 94 random steps of this kind, a second search with two to four times the tries found a path more than 0.1 eV lower, or one with no barrier, in 6, where barriers averaged 1.0 eV. Six slower ones hadn't ended, and neither search can find a mechanism that wasn't among its routes.", "On our structures, mostly of non-metals, VASP's single points repeated 133 of r²SCAN+rVV10's barriers to 0.008 eV on average (1% of their mean size), and 159 reaction energies to 0.012 eV (1%). A finer k-mesh moved such values by under 0.01 eV on average (under 1%), and by 0.17 eV at most.", "Energies are electronic ones, extrapolated to no smearing, with no zero-point, thermal or entropy terms and no spin–orbit coupling. They hold for this slab and coverage, and the slab's size wasn't varied for this case."], "reacting_bonds": {"site_and_mechanism": "SiH₃ goes to the Sn atom and H to the Ge atom", "bonds_to_form": ["Si145–Sn15", "H146–Ge11"], "bonds_to_break": ["Si145–H146"]}, "outcome": "One saddle was found on the path.", "values": [{"quantity": "barrier", "definition": "The energy of the saddle less that of the path's start.", "eV": {"r²SCAN+rVV10": 0.72, "HSE06-D3(BJ)": 0.86, "rev-vdW-DF2": 0.74, "RPBE": 0.6}, "agreement": "The slab's 3 methods with dispersion span 0.14 eV, or 19% of r²SCAN+rVV10's value.", "zero_point_term_to_add_eV": {"r²SCAN+rVV10": -0.06}}, {"quantity": "saddle's energy from the gas", "definition": "The energy of the saddle less that of the reactants apart. It's negative where the saddle lies below the gas's level.", "eV": {"r²SCAN+rVV10": 0.36, "HSE06-D3(BJ)": 0.38, "rev-vdW-DF2": 0.46, "RPBE": 0.84}, "agreement": "The slab's 3 methods with dispersion agree on the sign, and span 0.10 eV, or 28% of r²SCAN+rVV10's value. RPBE, without dispersion, has the same sign as r²SCAN+rVV10.", "zero_point_term_to_add_eV": {"r²SCAN+rVV10": -0.02}}, {"quantity": "reverse barrier", "definition": "The energy of the saddle less that of the path's end.", "eV": {"r²SCAN+rVV10": 1.31, "HSE06-D3(BJ)": 1.37, "rev-vdW-DF2": 1.09, "RPBE": 1.17}, "agreement": "The slab's 3 methods with dispersion span 0.28 eV, or 21% of r²SCAN+rVV10's value.", "zero_point_term_to_add_eV": {"r²SCAN+rVV10": -0.05}}, {"quantity": "largest rise", "definition": "Each method's own largest rise from one state to a later one, between the reactants and the products, among the states that it calculated. In r²SCAN+rVV10 it's from the path's start to the saddle.", "eV": {"r²SCAN+rVV10": 0.72, "HSE06-D3(BJ)": 0.86, "rev-vdW-DF2": 0.74, "RPBE": 0.84}, "agreement": "The slab's 3 methods with dispersion span 0.14 eV, or 19% of r²SCAN+rVV10's value.", "zero_point_term_to_add_eV": {"r²SCAN+rVV10": -0.06}}, {"quantity": "adsorption energy", "definition": "The energy of the path's start less that of the reactants apart. It's negative where the gas binds, before it reacts. Only places near the reacting sites were searched.", "eV": {"r²SCAN+rVV10": -0.36, "HSE06-D3(BJ)": -0.48, "rev-vdW-DF2": -0.28, "RPBE": 0.24}, "agreement": "The slab's 3 methods with dispersion agree on the sign, and span 0.20 eV, or 56% of r²SCAN+rVV10's value. RPBE, without dispersion, has the opposite sign to r²SCAN+rVV10.", "zero_point_term_to_add_eV": {"r²SCAN+rVV10": 0.03}}, {"quantity": "reaction energy", "definition": "The energy of the path's end less that of the reactants apart. It's negative where the step releases energy. The product is the minimum in which this path ends, and may not be the lowest.", "eV": {"r²SCAN+rVV10": -0.95, "HSE06-D3(BJ)": -0.99, "rev-vdW-DF2": -0.62, "RPBE": -0.33}, "agreement": "The slab's 3 methods with dispersion agree on the sign, and span 0.37 eV, or 39% of r²SCAN+rVV10's value. RPBE, without dispersion, has the same sign as r²SCAN+rVV10.", "zero_point_term_to_add_eV": {"r²SCAN+rVV10": 0.03}}], "rate_constants": {"about": "log₁₀ of rates in s⁻¹ over one saddle at one site, by harmonic transition-state theory. Each takes its method's energies, and r²SCAN+rVV10's quantum vibrations of the atoms that the zero-point terms cover, with those under 50 cm⁻¹ raised to that. The spread is that of the methods with dispersion. It isn't the whole error, since tunnelling, other paths, anharmonic motion and the other atoms' entropy are left out. None is given where a barrier is too low for the theory, or from a molecule that the method binds by under 3kT. They haven't been checked against measurements, and aren't rates of growth or etching.", "tables": [{"of": "From the gas over the saddle. It's for a free site and an ideal gas at 1 Torr, and holds while adsorbed molecules mostly desorb again. None is given where they would mostly fill the site.", "rates": [{"celsius": 300, "log10_per_second": {"r²SCAN+rVV10": -0.5, "HSE06-D3(BJ)": -0.7, "rev-vdW-DF2": -1.4, "RPBE": -4.7}, "spread_in_decades": 0.9}, {"celsius": 400, "log10_per_second": {"r²SCAN+rVV10": 0.0, "HSE06-D3(BJ)": -0.2, "rev-vdW-DF2": -0.8, "RPBE": -3.6}, "spread_in_decades": 0.8}, {"celsius": 500, "log10_per_second": {"r²SCAN+rVV10": 0.4, "HSE06-D3(BJ)": 0.3, "rev-vdW-DF2": -0.3, "RPBE": -2.7}, "spread_in_decades": 0.7}]}, {"of": "From the path's start over the saddle. The molecule can desorb instead, so this doesn't rank gases by how readily they react.", "rates": [{"celsius": 300, "log10_per_second": {"r²SCAN+rVV10": 6.1, "HSE06-D3(BJ)": 4.8, "rev-vdW-DF2": 5.9, "RPBE": null}, "spread_in_decades": 1.3}, {"celsius": 400, "log10_per_second": {"r²SCAN+rVV10": 6.9, "HSE06-D3(BJ)": 5.9, "rev-vdW-DF2": 6.8, "RPBE": null}, "spread_in_decades": 1.0}, {"celsius": 500, "log10_per_second": {"r²SCAN+rVV10": 7.6, "HSE06-D3(BJ)": 6.6, "rev-vdW-DF2": 7.4, "RPBE": null}, "spread_in_decades": 1.0}]}, {"of": "Backwards from the path's end over the saddle.", "rates": [{"celsius": 300, "log10_per_second": {"r²SCAN+rVV10": 1.2, "HSE06-D3(BJ)": 0.7, "rev-vdW-DF2": 3.2, "RPBE": 2.5}, "spread_in_decades": 2.5}, {"celsius": 400, "log10_per_second": {"r²SCAN+rVV10": 2.9, "HSE06-D3(BJ)": 2.4, "rev-vdW-DF2": 4.6, "RPBE": 3.9}, "spread_in_decades": 2.2}, {"celsius": 500, "log10_per_second": {"r²SCAN+rVV10": 4.1, "HSE06-D3(BJ)": 3.7, "rev-vdW-DF2": 5.6, "RPBE": 5.0}, "spread_in_decades": 1.9}]}]}, "notes": ["HSE06-D3(BJ)'s values are less sure, since the program warned of the path's start (dispersion reference change)."], "states": {"about": "All of these are r²SCAN+rVV10's, unless a key names another method. An atom's number is its place in the cell, and a bonded neighbour is any atom within about 1.3 times the sum of the covalent radii, which at a saddle can be a mere contact. Energies count from the surface before the step, with any arriving gas far away. An imaginary wavenumber is from DFT's curvature along a direction that the optimiser's model gave, so its size is a lower limit. Stiff vibrations are the harmonic ones above 1300 cm⁻¹, of the atoms around the reacting bonds alone. Bader's charges are left out where their basins were doubtful, and on a slab with covalent bonds between like atoms, where their signs can mislead. Löwdin's are on another scale, and are too positive by the electrons that their orbitals miss, as their mean shows. A slab's gap and edges are those of the whole thin slab at its k-points, surface states and underside included, so they aren't the material's own. Those points omit Γ, so they can overstate even the slab's gap, and serve only to compare states. Where a molecule has no bound empty level, its LUMO is a state of its box. The dipole is the whole cell's, and is positive where its positive end is on top.", "in_order": [{"state": "the surface before the step", "is": "a minimum", "bonded_neighbours_Å": {"Ge11": "Ge23 2.43, Ge27 2.43, Ge12 2.53", "Sn15": "Ge31 2.72, Ge27 2.72, Ge16 2.75"}, "loewdin_charges_e": {"Ge11": 0.2, "Sn15": 0.09, "mean of all atoms": 0.03}, "gap_eV": {"r²SCAN+rVV10": 0.73, "HSE06-D3(BJ)": 1.08}, "band_edges_from_the_vacuum_eV": {"r²SCAN+rVV10": {"highest_filled": -5.12, "lowest_empty": -4.38}, "HSE06-D3(BJ)": {"highest_filled": -5.21, "lowest_empty": -4.13}}, "dipole_e_Å": -0.07}, {"state": "the arriving gas", "is": "a molecule of SiH₄", "lengths_Å": {"Si145–H146": 1.48}, "stiff_vibrations_per_cm": [2237, 2242, 2243, 2244], "bonded_neighbours_Å": {"Si145": "H148 1.48, H147 1.48, H146 1.48, H149 1.48", "H146": "Si145 1.48"}, "loewdin_charges_e": {"Si145": 0.56, "H146": -0.08, "mean of all atoms": 0.05}, "homo_lumo_gap_eV": {"r²SCAN+rVV10": 8.81, "HSE06-D3(BJ)": 9.0}}, {"state": "the path's start", "is": "a minimum", "energy_eV": -0.36, "lengths_Å": {"Si145–Sn15": 4.58, "H146–Ge11": 2.04, "Si145–H146": 1.53}, "stiff_vibrations_per_cm": [1898, 2232, 2255, 2264], "bonded_neighbours_Å": {"Ge11": "Ge23 2.45, Ge27 2.45, Ge12 2.56", "Sn15": "Ge27 2.71, Ge31 2.72, Ge16 2.74", "Si145": "H147 1.48, H148 1.48, H149 1.48, H146 1.53", "H146": "Si145 1.53"}, "loewdin_charges_e": {"Ge11": 0.18, "Sn15": 0.06, "Si145": 0.61, "H146": -0.08, "mean of all atoms": 0.03}, "gap_eV": {"r²SCAN+rVV10": 0.74, "HSE06-D3(BJ)": 1.09}, "dipole_e_Å": 0.11}, {"state": "the saddle", "is": "a saddle", "energy_eV": 0.36, "lengths_Å": {"Si145–Sn15": 2.98, "H146–Ge11": 1.77, "Si145–H146": 1.74}, "angles_deg": {"H146–Si145–Sn15": 73, "Si145–H146–Ge11": 165}, "imaginary_wavenumber_per_cm": 347, "stiff_vibrations_per_cm": [1337, 2158, 2173, 2207], "bonded_neighbours_Å": {"Ge11": "H146 1.77, Ge27 2.42, Ge23 2.49, Ge12 2.59", "Sn15": "Ge27 2.62, Ge16 2.71, Ge31 2.71, Si145 2.98", "Si145": "H147 1.49, H149 1.49, H148 1.49, H146 1.74, Sn15 2.98", "H146": "Si145 1.74, Ge11 1.77"}, "loewdin_charges_e": {"Ge11": 0.13, "Sn15": 0.14, "Si145": 0.47, "H146": -0.09, "mean of all atoms": 0.03}, "gap_eV": {"r²SCAN+rVV10": 0.76, "HSE06-D3(BJ)": 1.1}, "dipole_e_Å": -0.07}, {"state": "the path's end", "is": "a minimum", "energy_eV": -0.95, "lengths_Å": {"Si145–Sn15": 2.57, "H146–Ge11": 1.55, "Si145–H146": 4.39}, "stiff_vibrations_per_cm": [2017, 2207, 2221, 2228], "bonded_neighbours_Å": {"Ge11": "H146 1.55, Ge27 2.44, Ge23 2.45, Ge12 2.58", "Sn15": "Si145 2.57, Ge31 2.62, Ge27 2.62, Ge16 2.68", "Si145": "H148 1.48, H149 1.48, H147 1.48, Sn15 2.57", "H146": "Ge11 1.55"}, "loewdin_charges_e": {"Ge11": 0.06, "Sn15": 0.22, "Si145": 0.38, "H146": -0.03, "mean of all atoms": 0.03}, "gap_eV": {"r²SCAN+rVV10": 0.74, "HSE06-D3(BJ)": 1.08}, "dipole_e_Å": -0.02}]}, "structures": {"about": "Positions in Å of the reacting groups and the atoms that hold them, with the vacuum along +z. The slab is periodic in its plane, so two bonded atoms may be printed a cell apart. The minima and saddles are r²SCAN+rVV10's.", "the path's start": "Ge11 8.96 7.98 14.97; Ge12 11.40 8.00 15.76; Sn15 8.56 12.00 15.98; Ge16 11.11 12.00 14.97; Ge23 8.10 5.86 14.10; Ge27 8.09 10.09 14.11; Ge31 8.07 13.92 14.13; Si145 6.76 7.97 17.24; H146 8.25 7.97 16.88; H147 6.15 9.13 16.54; H148 6.20 6.68 16.79; H149 6.69 8.12 18.71", "the saddle": "Ge11 8.88 8.10 15.17; Ge12 11.40 8.04 15.77; Sn15 8.61 11.80 15.68; Ge16 11.20 11.97 14.93; Ge23 8.08 5.94 14.22; Ge27 8.11 9.99 13.87; Ge31 8.03 13.98 14.17; Si145 7.47 9.98 17.74; H146 8.34 8.98 16.61; H147 6.14 9.92 17.08; H148 7.63 8.83 18.67; H149 7.52 11.14 18.67", "the path's end": "Ge11 8.81 7.94 15.37; Ge12 11.35 7.98 15.79; Sn15 8.67 12.00 15.50; Ge16 11.30 11.99 14.94; Ge23 8.12 5.94 14.14; Ge27 8.06 9.88 14.09; Ge31 8.04 14.09 14.03; Si145 7.95 12.19 17.96; H146 8.09 7.98 16.74; H147 6.48 11.95 18.03; H148 8.65 11.20 18.81; H149 8.25 13.56 18.45"}, "run_times": ["relaxations with the learned potential PET-MAD and D3(BJ) (144 atoms): 47 s on 8 vCPUs (AMD EPYC).", "r²SCAN+rVV10 relaxation in our DFT code, with the learned potential PET-MAD choosing the steps, 9 runs (144 to 151 atoms): 139 to 616 s each on 16 vCPUs (AMD EPYC, Intel Xeon).", "r²SCAN+rVV10 single point in our DFT code, with a search for lower electronic states, 11 runs (144 to 149 atoms): 239 to 759 s each on 16 vCPUs (AMD EPYC, Intel Xeon).", "search for the step's paths with the learned potential PET-MAD and D3(BJ) (149 atoms): 2,518 s on 16 vCPUs (AMD EPYC).", "r²SCAN+rVV10 relaxation of a molecule in our DFT code, with the learned potential PET-MAD choosing the steps (5 atoms): 19 s on 8 vCPUs (AMD EPYC).", "r²SCAN+rVV10 single point of a molecule in our DFT code, with a search for lower electronic states (5 atoms): 20 s on 8 vCPUs (AMD EPYC).", "r²SCAN+rVV10 search for saddles and their ends in our DFT code, with the learned potential PET-MAD choosing the steps (149 atoms): 2,938 s on 16 vCPUs (AMD EPYC).", "rev-vdW-DF2 single point of a molecule in our DFT code, with a search for lower electronic states (5 atoms): 10 s on 8 vCPUs (AMD EPYC).", "RPBE single point of a molecule in our DFT code, with a search for lower electronic states (5 atoms): 6 s on 8 vCPUs (AMD EPYC).", "HSE06-D3(BJ) single point of a molecule in our DFT code, with a search for lower electronic states (5 atoms): 15 s on 8 vCPUs (AMD EPYC).", "rev-vdW-DF2 single point in our DFT code, with a search for lower electronic states (144 atoms): 206 s on 16 vCPUs (AMD EPYC).", "RPBE single point in our DFT code, with a search for lower electronic states (144 atoms): 198 s on 16 vCPUs (AMD EPYC).", "HSE06-D3(BJ) single point in our DFT code, with a search for lower electronic states (144 atoms): 35 s on one H200.", "rev-vdW-DF2 single points on 3 structures in our DFT code, with a search for lower electronic states (149 atoms): 810 s on 16 vCPUs (AMD EPYC).", "RPBE single points on 3 structures in our DFT code, with a search for lower electronic states (149 atoms): 675 s on 16 vCPUs (AMD EPYC).", "HSE06-D3(BJ) single points on 3 structures in our DFT code, with a search for lower electronic states (149 atoms): 104 s on one H200.", "r²SCAN+rVV10 force constants by finite differences in our DFT code, 4 runs (144 to 149 atoms): 1,896 to 3,614 s each on 16 vCPUs (AMD EPYC, Intel Xeon).", "r²SCAN+rVV10 force constants by finite differences in our DFT code (5 atoms): 48 s on 8 vCPUs (AMD EPYC)."]}